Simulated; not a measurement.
{"formula": "V2WCr6", "space_group": "R-3", "property": "orbital make-up of the electronic states", "method": {"name": "r²SCAN, with Löwdin's projections of the states", "program": "our DFT code", "known_error": "In our tests on 61 crystals, our DFT code and VASP agreed within 0.05 eV on a centre and 1 point on a share nine times in ten, but another choice of orbitals often changes a share by 10 to 60% of itself, and typically moves a centre by 0.1 eV, or by 0.3 for an early metal's d and 0.7 for a metal's p."}, "notes": ["Our DFT code projects the states on free atoms' orbitals, made orthogonal by Löwdin's method, and our own script averages over energy, so counts and shares are approximate.", "A shell's centre is the mean energy of the middle 80% of its filled states, over all its element's atoms, and its marks are the means around their 10% and 90% points. Its count includes its share of the bonds, so a formally empty shell has one too.", "Energies are from the Fermi level, and states are counted down to −17 eV. A shell may have gaps between its marks, so its centre is a mean and needn't be a level. Weight in a distant band can pull a mark far out, and the centre too.", "Densities of states are of both spins, and are converged to about 5%, except beside narrow peaks and in dips. Those at the Fermi level are averaged over about 0.1 eV, so beside a steep edge they take in its tail.", "The rest of the states lies in shells that aren't named, such as most elements' outer s, or in no orbital, as between the atoms. Most metals' empty p shells aren't projected on, so their neighbours' counts and shares take in part of that weight.", "These states are calculated without spin–orbit coupling, which would split W 5d.", "The remaining notes are on the crystal's structure and ground state.", "r²SCAN puts the magnetic metals Cr, Fe and Co too low in energy beside many of their compounds, so one that has been made can seem unstable, most of all where that element is among its competing phases.", "r²SCAN can give a metal moments that are too large, or that the real one lacks, and can choose the wrong order."], "structure": {"cell": {"a": 7.288, "c": 7.73}, "sites": [["V", "6c", 0, 0, 0.3324], ["W", "3a", 0, 0, 0], ["Cr", "18f", 0.0017, 0.3355, 0.1103]], "relaxed_in": "r²SCAN", "starting_structure": "a calculated one from the Alexandria database"}, "values": {"filled_shells": {"V 3d": {"electrons_per_atom": 3.9, "centre_eV": -1.38, "lower_mark_eV": -3.3, "upper_mark_eV": -0.3}, "W 5d": {"electrons_per_atom": 5.1, "centre_eV": -2.33, "lower_mark_eV": -3.9, "upper_mark_eV": -0.6}, "Cr 3d": {"electrons_per_atom": 5.1, "centre_eV": -1.87, "lower_mark_eV": -3.5, "upper_mark_eV": -0.6}}, "states_at_the_fermi_level_per_eV_per_atom": 0.75, "mean_states_per_eV_per_atom_in_ranges_from_the_fermi_level": {"−1.5 to 0 eV": 1.47, "−0.3 to 0 eV": 0.87, "0 to 0.3 eV": 0.54, "0 to 1.5 eV": 0.39}, "shares_at_the_fermi_level_percent": {"Cr 3d": 44, "V 3d": 32, "W 5d": 8, "the rest": 17}, "states_at_the_fermi_level_per_eV_per_atom_of_its_element": {"V 3d": 1.06, "W 5d": 0.52, "Cr 3d": 0.49}}, "ground_state": {"method": "r²SCAN", "program": "our DFT code", "energy_above_hull_meV_per_atom": 100, "magnetic_order": "antiferromagnetic"}, "notes_on_the_results": {"notes": ["Within 1.5 eV of the Fermi level the density of states, per eV and atom and averaged over about 0.1 eV, is highest (1.89) at the lower end of that range. Within 1.5 eV of the Fermi level it is lowest (0.17) at +0.60 eV."]}, "run_times": {"this_property": ["Our DFT code, r²SCAN single point with density of states (18 atoms, 6×6×6 k-mesh, 11×11×11 k-mesh for the density of states, spin-polarised): 60 s on 16 vCPUs (AMD EPYC)."]}}